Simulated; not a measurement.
{"formula": "Ba2V2O7", "space_group": "P-1", "property": "large polarons", "method": {"name": "r²SCAN, by Fröhlich's model and Feynman's solution of it, from the band masses, the Born charges and the vibrations at Γ", "program": "dft", "known_error": "In our tests on six simple semiconductors and halides, the electrons' coupling lay within 20% of the value that follows from measurements in five (listed by Devreese, arXiv:cond-mat/0004497) and was half of it in CuCl (whose measured phonon we took from memory), and holes, edges of d or f bands and compounds of Pb, Bi or Po weren't tested."}, "notes": ["Masses are in electron masses, at the polar phonons' energy from each band edge, and α is the Fröhlich coupling. The model leaves out short-range forces, which can trap a carrier whatever its α.", "Here k is in the reciprocal vectors of the cell that is given.", "The remaining notes are on the crystal's structure and ground state.", "A crystal with this formula and space group has been made, but this one began from another, predicted structure, and needn't have the same arrangement of atoms.", "In our tests on thirteen oxides of pentavalent V, the gap in r²SCAN was from 13% narrower than the measured one to 30% wider, and more often wider."], "caution": "The crystal's structure or ground state is in some doubt; see the notes after the results.", "structure": {"cell": {"a": 7.105, "b": 7.378, "c": 7.632, "alpha": 89.06, "beta": 63.13, "gamma": 84.05}, "sites": [["Ba", "2i", 0.1986, 0.4334, 0.2257], ["Ba", "2i", 0.2591, 0.8558, 0.8059], ["V", "2i", 0.2126, 0.947, 0.3433], ["V", "2i", 0.3324, 0.339, 0.7347], ["O", "2i", 0.0357, 0.8978, 0.6071], ["O", "2i", 0.1516, 0.2315, 0.9286], ["O", "2i", 0.2174, 0.4335, 0.5983], ["O", "2i", 0.2221, 0.7986, 0.1799], ["O", "2i", 0.3699, 0.1104, 0.2334], ["O", "2i", 0.3984, 0.5082, 0.8406], ["O", "2i", 0.4453, 0.8187, 0.4017]], "relaxed_in": "r²SCAN", "starting_structure": "a guess, made by putting other elements into another crystal's structure, and relaxing or resizing it with learned potentials"}, "values": {"electron_frohlich_coupling": 17.3, "electron_polaron_binding_meV": null, "electron_polaron_mass_m_e": null, "hole_frohlich_coupling": 9.07, "hole_polaron_binding_meV": null, "hole_polaron_mass_m_e": null, "mean_longitudinal_polar_phonon_meV": 45}, "ground_state": {"method": "r²SCAN", "program": "dft", "energy_above_hull_meV_per_atom": 48, "magnetic_order": "none"}, "notes_on_the_results": {"notes": ["ε∞ is 3.67 and ε₀ is 14.3, and 1/ε∞ − 1/ε₀, as a mean over directions, is 0.201. The longitudinal polar modes that screen most lie between 19 and 116 meV. One mean stands for them only roughly.", "Electrons, at the zone-boundary point k = (0.5, 0.5, 0): the conductivity mass is 40, and α uses ⟨√m⟩² = 21. Summed over the polar modes, α is 17.34, and with a mean phonon of 45 meV the length √(ħ/2mω) is 2.0 Å. The polaron is bound by 1550 meV, and its mass is 64000. The polaron's binding and mass count as no value, since so strongly coupled a carrier may well trap itself and hop, which a large polaron's model doesn't describe. Many carriers would lie further from the edge than the band was followed, so the conductivity mass and the polaron's mass are rough.", "Holes, at a point near k = (0.26, 0.3, 0.39): the conductivity mass is 5.1, and α uses ⟨√m⟩² = 5.7. Summed over the polar modes, α is 9.07, and with a mean phonon of 44 meV the length √(ħ/2mω) is 3.9 Å. The polaron is bound by 514 meV, and its mass is 500. With the band's anisotropy, the coupling adds to the polaron's mass, to first order, as α = 11.66 would in a round band. By direction and band, the masses run from about 2.1 to 23 or more, so one mass stands for them only roughly. The polaron's binding and mass count as no value, since so strongly coupled a carrier may well trap itself and hop, which a large polaron's model doesn't describe.", "Each band within 0.12 eV of an edge is calculated out to 0.4 Å⁻¹ from it, and interpolated smoothly between the calculated directions. The conductivity mass is from the carriers' mean squared speed in those bands, by Boltzmann's weights. Their kT is set to two fifths of the phonons' energy, so that a parabolic band's current would be carried at that energy.", "For the coupling and the range of masses, a band is taken as a parabola in each direction, which understates α and the polaron's mass where it flattens further out. Where it doesn't reach the phonons' energy, the parabola is fitted where it comes nearest to that, and is rough. In the coupling, a split-off band counts by its Boltzmann factor at 300 K, or is left out if it's over 0.04 eV away and flat in some direction. A polaron's mass is the conductivity mass times the factor that Feynman's whole solution gives for the ellipsoid that best fits its band.", "The remaining notes are on the crystal's structure and ground state.", "The crystal lies 48 meV per atom above another structure of this formula, one from the Materials Project in space group P-1 too but with its atoms arranged differently."]}, "run_times": {"this_property": ["r²SCAN DFPT Γ-point phonons, permittivity and Born charges with their ground state (22 atoms, 36 k-points, further k-points of its own for the field's response): 59 s on 16 vCPUs (AMD EPYC).", "r²SCAN single point with band energies, 2 runs (22 atoms, 36 k-points): 20 s (bands at 189 k-points) and 32 s (bands at 393 k-points) on 16 vCPUs (AMD EPYC).", "r²SCAN single point with band energies (22 atoms, 36 k-points, bands at 1 k-point): 17 s on 4 vCPUs (AMD EPYC).", "Together these used 31 vCPU-minutes."]}}